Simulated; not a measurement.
{"formula": "TlPuSn2Cl8", "space_group": "P-1", "property": "relaxed structure and formation energy", "method": {"name": "r²SCAN+U (U = 1 eV on Pu)", "program": "dft", "known_error": "On 18 oxides and halides of Np and Pu in our tests, each left out of the fit of its elements' energies, it missed measured formation enthalpies by 0.04 eV per atom on average, but, partly against estimated enthalpies, it put some halides 0.05 to 0.27 too low."}, "notes": ["A learned potential took the relaxation's first steps, and DFT finished it. No distortion of lower symmetry was looked for, except any that an order of spins or orbitals brings, so the crystal may be unstable against one.", "The values with spin–orbit coupling rest on a further run, with no atom moved and the spins started along c. All the others leave it out.", "The hull is built from a list of measured and predicted phases of these elements, in the same method. Most of those were relaxed by a learned potential and then loosely by DFT, which in a few left the potential's cell as it was.", "The energies of the metals with a U, and of O₂, F₂ and Cl₂, each have a shift that is fitted to measured formation enthalpies.", "The density takes Pu's mass number as 244.", "A label such as Cl1 counts that element's sites, in the structure's order.", "The formation energy is relative to hcp Tl, Pu's fitted energy, grey Sn and Cl₂'s fitted energy.", "Our list of phases has no other structure of this formula, so none was compared.", "The moments on plutonium are the spins alone, without the orbital moment, which opposes the spin and is usually as large or larger. The real moments on plutonium, and their order, may be quite different, or they may vanish. With five 5f electrons plutonium's real moment is about 1 μB at most, and with six it is zero, so a larger spin here doesn't mean a larger real moment.", "Plutonium has no stable isotope, so this crystal is radioactive.", "The formation energy isn't corrected for spin–orbit coupling.", "In our tests on NpO₂ and PuO₂, the gap in r²SCAN+U was 0.9 to 1.4 eV too narrow (against the measured gaps in McCleskey et al., J. Appl. Phys. 113, 013515, 2013).", "With spin–orbit coupling a gap in r²SCAN+U is usually too narrow, so it needn't be nearer the real one than the gap without.", "r²SCAN+U can choose the wrong magnetic order, or give one to a crystal that really has none."], "caution": "Some of these results are doubtful; see the notes after them.", "values": {"formation_energy_eV_per_atom": -1.55, "energy_above_hull_meV_per_atom": 45, "band_gap_eV": 1.97, "gap_is_direct": false, "least_direct_gap_eV": 1.99, "density_g_per_cm3": 4.13, "volume_Å3_per_atom": 32.47, "magnetic_order": "ferromagnetic", "kind_of_order_is_decided_in_this_method": false, "net_moment_μB_per_formula_unit": 5.0, "band_gap_with_spin_orbit_eV": 1.79, "dimensions_of_bonding": 3, "is_polar": false, "nearest_neighbours_Å": {"Sn–Cl": 2.52, "Pu–Cl": 2.71, "Tl–Cl": 3.16}, "neighbours": {"Tl": "6 Cl (2 at 3.16, 2 at 3.17 and 2 at 3.22 Å) [TlCl₆ octahedron, angles 70 to 110°]", "Pu": "6 Cl (2 at 2.71, 2 at 2.74 and 2 at 2.79 Å) [PuCl₆ octahedron, angles 84 to 96°]", "Sn": "5 Cl at 2.52 to 3.23 Å [1 more Cl at 3.40 Å]", "Cl1 and Cl3": "1 Pu at 2.71 to 2.74 Å, 1 Sn at 2.83 to 2.89 Å and 1 Tl at 3.17 to 3.22 Å", "Cl2": "1 Sn at 2.66 Å and 1 Pu at 2.79 Å", "Cl4": "2 Sn at 2.52 and 3.23 Å and 1 Tl at 3.16 Å"}, "lowest_mixture_of_other_formulas": [{"formula": "SnCl2", "space_group": "Pnma", "share_of_atoms": 0.5, "formation_energy_eV_per_atom": -1.127, "structure_is_from": "the Materials Project"}, {"formula": "Tl2PuCl5", "space_group": "Pnma", "share_of_atoms": 0.333, "formation_energy_eV_per_atom": -1.865, "structure_is_from": "Alexandria"}, {"formula": "PuCl3", "space_group": "P6_3/m", "share_of_atoms": 0.167, "formation_energy_eV_per_atom": -2.461, "structure_is_from": "the Materials Project"}], "energy_above_that_mixture_meV_per_atom": 45}, "structure": {"cell": {"a": 6.207, "b": 6.812, "c": 9.25, "alpha": 85.74, "beta": 87.62, "gamma": 89.23}, "sites": [["Tl", "1a", 0, 0, 0], ["Pu", "1b", 0, 0, 0.5], ["Sn", "2i", 0.5129, 0.4961, 0.2475], ["Cl", "2i", 0.2208, 0.8234, 0.2852], ["Cl", "2i", 0.2554, 0.3352, 0.4598], ["Cl", "2i", 0.2662, 0.8695, 0.7164], ["Cl", "2i", 0.2645, 0.3745, 0.0662]], "relaxed_in": "r²SCAN+U (U = 1 eV on Pu)", "before_relaxation": {"source": "a calculated one from the Alexandria database", "space_group": "P-1", "cell": {"a": 6.586, "b": 6.882, "c": 9.042, "alpha": 87.08, "beta": 88.42, "gamma": 88.31}, "sites": [["Tl", "1a", 0, 0, 0], ["Pu", "1b", 0, 0, 0.5], ["Sn", "2i", 0.4946, 0.4874, 0.2486], ["Cl", "2i", 0.2209, 0.8195, 0.2864], ["Cl", "2i", 0.2493, 0.3158, 0.4633], ["Cl", "2i", 0.2551, 0.8604, 0.716], ["Cl", "2i", 0.2811, 0.3637, 0.041]]}}, "notes_on_the_results": {"notes": ["The lowest orders that were compared lie within 1 meV per magnetic atom of each other, so in this method the crystal would order only below about 10 K, if at all, unless other pairs of spins couple more strongly.", "Through its 6 Cl, Tl shares edges with 2 Pu, and corners with 8 Sn. Through its 6 Cl, Pu shares edges with 2 Tl, and corners with 6 Sn. Through its 5 Cl, Sn shares an edge with 1 Sn, and corners with 4 Tl and 3 Pu.", "The magnetic order is undecided, since the lowest states are too close to rank with confidence.", "Occupations of the f shells' natural orbitals, out of 1 for each spin, with U = 1 eV on Pu: Pu, majority 1.00, 0.99 × 4, 0.07, 0.06 and minority 0.04 × 2, 0.03, 0.02, 0.01 × 2, 0.00. These 5f orbitals are found without spin–orbit coupling, which would mix them, so the real states are combinations of them.", "The electrons with a U may settle in several states, and this is the lowest that a search found in this cell.", "The band gap is indirect, from the zone-boundary point k = (0, 0.5, 0.5) to the zone-boundary point k = (0.5, 0.5, 0.5). Both edges of the gap belong to the majority spin. The least direct gap within one spin lies at the zone-boundary point k = (0, 0.5, 0.5). Here k is in the reciprocal axes of the conventional cell."]}, "run_times": {"relaxation_and_ground_state": ["The learned potential PET-OMat, first guess at the structure, which DFT may not use (12 atoms): 8 s on 4 vCPUs (Intel Xeon).", "r²SCAN+U single point, 10 runs (12 atoms, spin-polarised): from 36 s (18 k-points, light settings) to 3.0 min (24 k-points) on 4 vCPUs (Intel Xeon), summing to 11 min.", "r²SCAN+U single point, 7 runs (24 atoms, spin-polarised, light settings): from 19 s to 49 s (both of those: 12 k-points) on 16 vCPUs (Intel Xeon), summing to 3.5 min.", "r²SCAN+U search for the lowest filling of the orbitals, 2 runs (12 atoms, 8 k-points, spin-polarised, light settings): 42 to 93 s each on 4 vCPUs (Intel Xeon).", "r²SCAN+U relaxation, 3 runs (spin-polarised): from 4.2 min (24 atoms, 48 k-points, 2 steps) to 8.7 min (12 atoms, 24 k-points, 18 steps) on 16 vCPUs (Intel Xeon), summing to 17 min.", "r²SCAN+U single point with band energies, 3 runs (12 atoms, spin-polarised): from 23 s (18 k-points, bands at 17 k-points) to 95 s (96 k-points, bands at 108 k-points) on 16 vCPUs (Intel Xeon), summing to 3.2 min.", "r²SCAN+U+SOC single point with band energies, 2 runs (12 atoms, 18 k-points): 2.9 min (bands at 17 k-points) and 12 min (with a search for the band edges over many further k-points) on 16 vCPUs (Intel Xeon).", "Together these used 11 vCPU-hours."]}}